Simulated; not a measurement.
{"formula": "CaSbS2I", "space_group": "C2/m", "property": "orbital make-up of the electronic states", "method": {"name": "r²SCAN+rVV10, with Löwdin's projections of the states", "program": "our DFT code", "known_error": "In our tests on 61 crystals, our DFT code and VASP agreed within 0.05 eV on a centre and 1 point on a share nine times in ten, but another choice of orbitals often changes a share by 10 to 60% of itself, and typically moves a centre by 0.1 eV, or by 0.3 for an early metal's d and 0.7 for a metal's p."}, "notes": ["Our DFT code projects the states on free atoms' orbitals, made orthogonal by Löwdin's method, and our own script averages over energy, so counts and shares are approximate.", "A shell's centre is the mean energy of the middle 80% of its filled states, over all its element's atoms, and its marks are the means around their 10% and 90% points. Its count includes its share of the bonds, so a formally empty shell has one too.", "Energies are from the valence-band top, and states are counted down to −17 eV. A shell may have gaps between its marks, so its centre is a mean and needn't be a level. Weight in a distant band can pull a mark far out, and the centre too.", "The shares of the highest filled and the lowest empty state are means over any states that are degenerate with them. Those within 0.3 eV can differ, since a flatter band nearby can outweigh that state.", "The rest of the states lies in shells that aren't named, such as most elements' outer s, or in no orbital, as between the atoms. Most metals' empty p shells aren't projected on, so their neighbours' counts and shares take in part of that weight.", "The empty d shell of Ca is projected on for the shares, and not for the counts.", "The d shell of Ca is wide enough to take in part of the neighbours' states, so its weight in the filled states can be too high.", "These states are calculated without spin–orbit coupling, which would split I 5p and Sb 5p.", "The remaining notes are on the crystal's structure and ground state.", "The gap in r²SCAN+rVV10 is typically 20 to 30% too narrow, by our tests.", "With spin–orbit coupling a gap in r²SCAN+rVV10 is usually too narrow, so it needn't be nearer the real one than the gap without."], "values": {"filled_shells": {"Sb 5s": {"electrons_per_atom": 1.9, "centre_eV": -8.03, "lower_mark_eV": -13.3, "upper_mark_eV": -1.1}, "Sb 5p": {"electrons_per_atom": 2.3, "centre_eV": null, "lower_mark_eV": null, "upper_mark_eV": -1.4}, "S 3p": {"electrons_per_atom": 4.8, "centre_eV": -2.38, "lower_mark_eV": null, "upper_mark_eV": -0.9}, "I 5p": {"electrons_per_atom": 5.6, "centre_eV": -1.33, "lower_mark_eV": -2.7, "upper_mark_eV": -0.4}}, "shares_within_0.3_eV_of_the_valence_band_top_percent": {"I 5p": 64, "S 3p": 23, "Sb 5p": 5, "Sb 5s": 4, "Ca 3d": 3, "the rest": 2}, "shares_within_0.3_eV_of_the_conduction_band_bottom_percent": {"Sb 5p": 66, "S 3p": 13, "I 5p": 3, "Ca 3d": 1, "Sb 5s": 1, "the rest": 16}, "shares_of_the_highest_filled_state_percent": {"I 5p": 61, "S 3p": 27, "Sb 5s": 5, "Sb 5p": 4, "Ca 3d": 1, "the rest": 2}, "shares_of_the_lowest_empty_state_percent": {"Sb 5p": 68, "S 3p": 10, "I 5p": 1, "Ca 3d": 1, "Sb 5s": 1, "the rest": 18}}, "structure": {"cell": {"a": 13.618, "b": 4.057, "c": 10.27, "beta": 94.11}, "sites": [["Ca", "2a", 0, 0, 0], ["Ca", "2c", 0, 0, 0.5], ["Sb", "4i", 0.293, 0, 0.1758], ["S", "4i", 0.0901, 0, 0.7614], ["S", "4i", 0.3526, 0, 0.9546], ["I", "4i", 0.359, 0, 0.5991]], "relaxed_in": "r²SCAN+rVV10", "starting_structure": "a calculated one, made by putting other elements into a structure from the Materials Project or the Crystallography Open Database and relaxing it with the learned potential PET-OMat"}, "ground_state": {"method": "r²SCAN+rVV10", "program": "our DFT code", "energy_above_hull_meV_per_atom": 25, "magnetic_order": "none"}, "notes_on_the_results": {"notes": ["Part of Sb 5p lies far down, among the s bands, which pull its lower mark down to −11.6 eV, and can pull its centre too, which comes out at −4.17 eV, so neither is given as a value.", "Part of S 3p lies far down, among the s bands, which pull its lower mark down to −4.9 eV, so that isn't given as a value."]}, "run_times": {"this_property": ["Our DFT code, r²SCAN+rVV10 single point with density of states, 2 runs (10 atoms, 147 k-points, 1,176-point k-mesh for the density of states): 29 to 61 s each on 16 vCPUs (Intel Xeon).", "Of these, the runs added for the analysis of the shells (methods run: r²SCAN+rVV10) used 7.7 vCPU-minutes.", "Of these, the runs added for the analysis of the band edges (methods run: r²SCAN+rVV10) used 16 vCPU-minutes.", "A calculation may also rest on runs that weren't added for it."]}}